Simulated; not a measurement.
{"title": "SiCl₂ leaving (*Si)SiCl₃, on Si(100)-(2×1), with one Cl on each dimer atom (after 2 HCl)", "sort": "elimination of a divalent product", "process": "chemical etching, by neutral molecules or atoms in a vacuum, with no ions, light or solvent", "equation": "(*Si)SiCl₃ → *SiCl + SiCl₂(g)", "notation": "A star marks an atom that is bound to the rest of the solid, a dot a dangling bond, and (g) one molecule or atom in the gas.", "surface": "Si(100)-(2×1), with one Cl on each dimer atom. The surface had already been through (*Si)₂(*SiCl)SiCl + HCl(g) → (*Si)₂SiCl₂ + *SiHCl. Then came (*Si)₂SiCl₂ + HCl(g) → (*Si)SiCl₃ + *SiH. Each earlier step gave the lowest such product that a search found, whatever its barrier.", "series": [{"series": "A surface atom hands back one end group and leaves with two (the atom's end groups: Cl₃; the atom's bonds to the solid: 1; the earlier steps: 2 × HCl; the group that moves: Cl)", "what_changes": "the surface and its site", "here": "Si(100)-(2×1), with one Cl on each dimer atom; site 1; (*Si)SiCl₃"}, {"series": "A surface atom hands back one end group and leaves with two (the surface: Si(100)-(2×1), with one X on each dimer atom; the site: 1; the atom's end groups: X₃; the atom's bonds to the solid: 1; the earlier steps: 2 × HX; the group that moves: X)", "what_changes": "the halogen X", "here": "Cl"}], "method": {"slab": "The slab was cut from the bulk crystal, with 7 atomic layers and an H-capped back. The lowest 2 layers and their H are held. For this record DFT relaxed all but the 32 held atoms of the slab's 84 (Si₅₆H₁₈Cl₁₀), in a periodic cell of 10.87 by 10.87 Å at 90° (1.18 nm²) that is 27.5 Å high.", "dft": "Plane-wave PAW DFT in our DFT code, with a cutoff of 510 eV (around which the plane waves fade out), a 2×2 mesh of k-points shifted from Γ by 0.5 and 0.5 of a step, Gaussian smearing of 0.01 eV and a dipole correction. Each gas is one molecule in a box, at the same cutoff. Structures were converged on r²SCAN+rVV10's own forces, to 0.03 eV/Å unless a doubt says otherwise, by our optimiser, in which a learned potential only chooses the next point. Each energy is then a single point with a search for lower electronic states, magnetic ones included. The values in HSE06-D3(BJ), rev-vdW-DF2, RPBE and ωB97M-V are such single points on r²SCAN+rVV10's structures, and not those methods' own minima or saddles. RPBE has no dispersion term, so can put a state that dispersion binds, as it does a large adsorbed molecule, far too high. VASP 6.6.1 repeated r²SCAN+rVV10's single points, with its own PAW datasets and a cutoff of 600 eV.", "search": "Paths were searched with the potential PET-MAD (PET-MAD-S 1.6, learned from r²SCAN without spin), with D3(BJ) added. From 3 choices of reacting atoms it relaxed 100 poses with the bonds half made, tried to climb from 7 of them to saddles, and drove the bonds from 10 other starts, and found 16 paths, repeats included. 5 of the lowest paths were then tried in DFT. The record gives the lowest, preferring those without side reactions. Each saddle has a negative curvature in DFT, and was followed down on both sides. A lower path, or another reaction altogether, may exist. Beside those counts, a second search from 24 new starts, with another learned potential, offered DFT two further paths. The lowest product was also sought by a second search, from new starts.", "clusters": "A value “on a cluster” is the slab's in ωB97M-V, plus the named method's less ωB97M-V's on H13Cl3Si8, which is cut from each structure around the reacting atoms, with H on its 12 cut bonds. A gas is its own cluster. Those runs are our DFT code's, all-electron and scalar-relativistic, with the functionals in x2c-TZVPPall with added diffuse functions, and with no counterpoise correction. CCSD(T) is on restricted Hartree–Fock orbitals, with a frozen core and frozen natural orbitals, in x2c-TZVPPall, and MP2 adds the step to x2c-QZVPPall with diffuse functions, without extrapolating. Whatever the cluster leaves out, such as most of a molecule's binding by dispersion, stays the hybrid's. As a test of the cut, the change from r²SCAN+rVV10 to ωB97M-V in the barrier differs by 0.09 eV between cluster and slab, or 5% of that value.", "zero_point_terms": "They are harmonic, from the vibrations of 8 atoms at and around the reacting bonds, with all the others held.", "warnings": "The optimiser's points go through the program's interface for dynamics, which can warn of a trajectory's energy whenever the search jumps to an unrelated structure. A real change of electronic state at a given structure shows against its single point, and is then listed as a doubt."}, "known_errors": ["Against seven measured activation energies of eliminations from silanes, halodisilanes and germanes in the gas, r²SCAN+rVV10 with zero-point terms was off by 0.18 eV on average (8%), and missed our mark on the changes between like reactions (0.28 eV off, or about 100% of their mean size). On those molecules ωB97M-V (7%) and CCSD(T) (5%) met our marks. Taking SiF₂, SiCl₂, GeCl₂ or GeBr₂ out of a whole dimer on a perfect (100) terrace needed about twice the energy that their measured desorption temperatures imply (2.1 eV or 93% more, for an assumed prefactor of 10¹⁴ per second), which missed our mark, so a real face probably loses them by another route.", "In a random 44 steps with a whole barrier, a harder search from another seed moved that by a mean 0.04 eV (3%), and lowered no highest saddle by over 0.05 eV, but in two it found only a barrier 0.3 or 0.5 eV (5 or 48%) higher. Of eight with a partial or stray path, it lowered one by 1.05 eV (75% of those barriers' mean). Of 11 with no barrier, it gave a saddle in one. ", "Energies are electronic ones, extrapolated to no smearing, with no zero-point, thermal or entropy terms and no spin–orbit coupling. They hold for this slab and coverage, and the slab's size wasn't varied for this case.", "A surface that earlier steps prepared may not be in its lowest form. ", "The earlier steps leave the group in a pit, where its neighbours' new atoms can press on it, and its leaving relieves that strain. "], "doubts": ["Some of these results are doubtful; see the notes after them."], "reacting_bonds": {"mechanism_searched": "The reacting Si atom hands Cl to the Si atom below it, and leaves.", "site_and_mechanism": "directly", "bonds_to_form": ["Si48–Cl83"], "bonds_to_break": ["Si49–Cl83", "Si49–Si48"]}, "outcome": "One saddle was found on the path.", "values": [{"quantity": "barrier", "definition": "The energy of the saddle less that of the surface before the step.", "eV": {"r²SCAN+rVV10": 1.71, "CCSD(T) on a cluster": 1.93, "HSE06-D3(BJ)": 1.69, "rev-vdW-DF2": 1.44, "RPBE": 1.41, "ωB97M-V": 1.78, "r²SCAN+rVV10 in VASP": 1.72}, "agreement": "The slab's 4 methods with dispersion span 0.34 eV, or 20% of r²SCAN+rVV10's value.", "zero_point_term_to_add_eV": {"r²SCAN+rVV10": -0.04}}, {"quantity": "reverse barrier", "definition": "The energy of the saddle less that of the path's end.", "eV": {"r²SCAN+rVV10": 0.7, "CCSD(T) on a cluster": 0.94, "HSE06-D3(BJ)": 0.71, "rev-vdW-DF2": 0.74, "RPBE": 1.32, "ωB97M-V": 0.94, "r²SCAN+rVV10 in VASP": 0.71}, "agreement": "The slab's 4 methods with dispersion span 0.24 eV, or 34% of r²SCAN+rVV10's value.", "zero_point_term_to_add_eV": {"r²SCAN+rVV10": 0.01}}, {"quantity": "reaction energy", "definition": "The energy of the products apart less that of the surface before the step. It's negative where the step releases energy. The surface after was relaxed from this path's end, and may not be in its lowest form.", "eV": {"r²SCAN+rVV10": 1.4, "CCSD(T) on a cluster": 1.37, "HSE06-D3(BJ)": 1.51, "rev-vdW-DF2": 1.06, "RPBE": -0.22, "ωB97M-V": 1.27, "r²SCAN+rVV10 in VASP": 1.41}, "agreement": "The slab's 4 methods with dispersion agree on the sign, and span 0.45 eV, or 32% of r²SCAN+rVV10's value. RPBE, without dispersion, has the opposite sign to r²SCAN+rVV10.", "zero_point_term_to_add_eV": {"r²SCAN+rVV10": -0.06}}, {"quantity": "reaction energy before anything leaves", "definition": "The energy of the path's end less that of the surface before the step.", "eV": {"r²SCAN+rVV10": 1.01, "CCSD(T) on a cluster": 0.99, "HSE06-D3(BJ)": 0.98, "rev-vdW-DF2": 0.7, "RPBE": 0.09, "ωB97M-V": 0.84, "r²SCAN+rVV10 in VASP": 1.02}, "agreement": "The slab's 4 methods with dispersion agree on the sign, and span 0.31 eV, or 31% of r²SCAN+rVV10's value. RPBE, without dispersion, has the same sign as r²SCAN+rVV10.", "zero_point_term_to_add_eV": {"r²SCAN+rVV10": -0.05}}, {"quantity": "desorption energy of what leaves", "definition": "The energy of the products apart less that of the path's end. It includes the surface's relaxation afterwards, and no barrier to it was searched for.", "eV": {"r²SCAN+rVV10": 0.39, "CCSD(T) on a cluster": 0.38, "HSE06-D3(BJ)": 0.54, "rev-vdW-DF2": 0.35, "RPBE": -0.31, "ωB97M-V": 0.43, "r²SCAN+rVV10 in VASP": 0.4}, "agreement": "The slab's 4 methods with dispersion agree on the sign, and span 0.19 eV, or 49% of r²SCAN+rVV10's value. RPBE, without dispersion, has the opposite sign to r²SCAN+rVV10.", "zero_point_term_to_add_eV": {"r²SCAN+rVV10": -0.02}}], "rate_constants": {"about": "log₁₀ of rates in s⁻¹ over one saddle at one site, by harmonic transition-state theory. Each takes its method's energies, and r²SCAN+rVV10's quantum vibrations of the atoms that the zero-point terms cover, with those under 50 cm⁻¹ raised to that. The spread is that of the methods with dispersion. It isn't the whole error, since tunnelling, other paths, anharmonic motion and the other atoms' entropy are left out. None is given where a barrier is too low for the theory, or from a molecule that the method binds by under 3kT. They haven't been checked against measurements, and aren't rates of growth or etching.", "tables": [{"of": "From the surface before the step over the saddle.", "rates": [{"celsius": 25, "log10_per_second": {"r²SCAN+rVV10": -15.6, "CCSD(T) on a cluster": -19.4, "HSE06-D3(BJ)": -15.3, "rev-vdW-DF2": -11.1, "RPBE": -10.5, "ωB97M-V": -16.9}, "spread_in_decades": 8.3}, {"celsius": 250, "log10_per_second": {"r²SCAN+rVV10": -3.3, "CCSD(T) on a cluster": -5.4, "HSE06-D3(BJ)": -3.1, "rev-vdW-DF2": -0.7, "RPBE": -0.4, "ωB97M-V": -4.0}, "spread_in_decades": 4.7}, {"celsius": 600, "log10_per_second": {"r²SCAN+rVV10": 3.3, "CCSD(T) on a cluster": 2.0, "HSE06-D3(BJ)": 3.4, "rev-vdW-DF2": 4.8, "RPBE": 5.0, "ωB97M-V": 2.8}, "spread_in_decades": 2.8}]}, {"of": "Backwards from the path's end over the saddle.", "rates": [{"celsius": 25, "log10_per_second": {"r²SCAN+rVV10": -0.7, "CCSD(T) on a cluster": -4.7, "HSE06-D3(BJ)": -0.9, "rev-vdW-DF2": -1.4, "RPBE": null, "ωB97M-V": -4.8}, "spread_in_decades": 4.1}, {"celsius": 250, "log10_per_second": {"r²SCAN+rVV10": 4.4, "CCSD(T) on a cluster": 2.1, "HSE06-D3(BJ)": 4.3, "rev-vdW-DF2": 4.0, "RPBE": null, "ωB97M-V": 2.1}, "spread_in_decades": 2.3}, {"celsius": 600, "log10_per_second": {"r²SCAN+rVV10": 7.1, "CCSD(T) on a cluster": 5.7, "HSE06-D3(BJ)": 7.0, "rev-vdW-DF2": 6.9, "RPBE": null, "ωB97M-V": 5.7}, "spread_in_decades": 1.4}]}]}, "notes": ["A separate search over sites and conformers found no product of this equation alone that lies more than 0.05 eV below this path's.", "HSE06-D3(BJ)'s values are less sure, since the program warned of the saddle (dispersion reference change)."], "states": {"about": "All of these are r²SCAN+rVV10's, unless a key names another method. An atom's number is its place in the cell, and a bonded neighbour is any atom within about 1.3 times the sum of the covalent radii, which at a saddle can be a mere contact. Energies count from the surface before the step, with any arriving gas far away. An imaginary wavenumber is from DFT's curvature along a direction that the optimiser's model gave, so its size is a lower limit. Bader's charges are left out where their basins were doubtful, and on a slab with covalent bonds between like atoms, where their signs can mislead. Löwdin's are on another scale, and are too positive by the electrons that their orbitals miss, as their mean shows. A slab's gap and edges are those of the whole thin slab at its k-points, surface states and underside included, so they aren't the material's own. Those points omit Γ, so they can overstate even the slab's gap, and serve only to compare states. Where a molecule has no bound empty level, its LUMO is a state of its box. The dipole is the whole cell's, and is positive where its positive end is on top.", "in_order": [{"state": "the surface before the step", "is": "a minimum", "energy_eV": 0.0, "lengths_Å": {"Si48–Cl83": 3.95, "Si49–Cl83": 2.04, "Si49–Si48": 2.39}, "bonded_neighbours_Å": {"Si48": "Si49 2.39, Si56 2.39, Si33 2.40, Si36 2.41", "Si49": "Cl73 2.04, Cl83 2.04, Cl81 2.04, Si48 2.39", "Cl83": "Si49 2.04"}, "loewdin_charges_e": {"Si48": -0.02, "Si49": 0.88, "Cl83": -0.18, "mean of all atoms": 0.04}, "gap_eV": {"r²SCAN+rVV10": 1.65, "HSE06-D3(BJ)": 2.1}, "band_edges_from_the_vacuum_eV": {"r²SCAN+rVV10": {"highest_filled": -6.19, "lowest_empty": -4.54}, "HSE06-D3(BJ)": {"highest_filled": -6.52, "lowest_empty": -4.42}}, "dipole_e_Å": -0.62}, {"state": "the path's start", "is": "a minimum", "energy_eV": 0.0, "lengths_Å": {"Si48–Cl83": 3.36, "Si49–Cl83": 2.04, "Si49–Si48": 2.39}}, {"state": "the saddle", "is": "a saddle", "energy_eV": 1.71, "lengths_Å": {"Si48–Cl83": 2.16, "Si49–Cl83": 2.86, "Si49–Si48": 2.89}, "angles_deg": {"Si49–Cl83–Si48": 69, "Si49–Si48–Cl83": 67}, "imaginary_wavenumber_per_cm": 75, "bonded_neighbours_Å": {"Si48": "Cl83 2.16, Si56 2.34, Si33 2.42, Si36 2.45, Si49 2.89", "Si49": "H82 1.78, Cl73 2.06, Cl81 2.07, Si48 2.89", "Cl83": "Si48 2.16"}, "loewdin_charges_e": {"Si48": 0.28, "Si49": 0.6, "Cl83": -0.2, "mean of all atoms": 0.04}, "gap_eV": {"r²SCAN+rVV10": 1.61, "HSE06-D3(BJ)": 2.04}, "dipole_e_Å": -0.63, "other_bonds_since_the_reactants": "Si49–H82 formed"}, {"state": "the path's end", "is": "a minimum", "energy_eV": 1.01, "lengths_Å": {"Si48–Cl83": 2.09, "Si49–Cl83": 3.69, "Si49–Si48": 4.7}, "bonded_neighbours_Å": {"Si48": "Cl83 2.09, Si56 2.35, Si33 2.36, Si36 2.41", "Si49": "Cl73 2.08, Cl81 2.09", "Cl83": "Si48 2.09"}, "loewdin_charges_e": {"Si48": 0.33, "Si49": 0.53, "Cl83": -0.19, "mean of all atoms": 0.04}, "gap_eV": {"r²SCAN+rVV10": 1.69, "HSE06-D3(BJ)": 2.15}, "dipole_e_Å": -0.83}, {"state": "the surface after the step", "is": "a minimum", "lengths_Å": {"Si48–Cl83": 2.09}, "bonded_neighbours_Å": {"Si48": "Cl83 2.09, Si56 2.35, Si33 2.35, Si36 2.40", "Cl83": "Si48 2.09"}, "loewdin_charges_e": {"Si48": 0.33, "Cl83": -0.2, "mean of all atoms": 0.04}, "gap_eV": {"r²SCAN+rVV10": 1.69, "HSE06-D3(BJ)": 2.15}, "band_edges_from_the_vacuum_eV": {"r²SCAN+rVV10": {"highest_filled": -6.24, "lowest_empty": -4.55}, "HSE06-D3(BJ)": {"highest_filled": -6.58, "lowest_empty": -4.43}}, "dipole_e_Å": -0.65}, {"state": "the leaving gas", "is": "a molecule of SiCl₂", "bonded_neighbours_Å": {"Si49": "Cl81 2.08, Cl73 2.08"}, "loewdin_charges_e": {"Si49": 0.6, "mean of all atoms": 0.06}, "homo_lumo_gap_eV": {"r²SCAN+rVV10": 3.3, "HSE06-D3(BJ)": 4.12}}]}, "structures": {"about": "Positions in Å of the reacting groups and the atoms that hold them, with the vacuum along +z. The minima and saddles are r²SCAN+rVV10's. The slab is periodic in its plane, so two bonded atoms may be printed a cell apart.", "the path's start": "Si33 -0.02 5.41 12.58; Si36 2.73 2.80 12.40; Si48 1.31 3.97 13.96; Si49 1.73 4.94 16.10; Si56 0.40 2.00 14.97; Cl73 2.62 3.64 17.41; Cl81 2.62 6.75 16.45; H82 4.21 4.08 15.25; Cl83 -0.20 5.22 16.70", "the saddle": "Si33 -0.02 5.35 12.44; Si36 2.74 2.84 12.46; Si48 1.23 3.99 14.02; Si49 2.96 3.88 16.33; Si56 0.44 2.03 15.02; Cl73 3.32 2.55 17.86; Cl81 3.48 5.66 17.26; H82 4.61 3.90 15.63; Cl83 0.73 5.48 15.51", "the path's end": "Si33 -0.06 5.40 12.42; Si36 2.74 2.83 12.40; Si48 1.17 3.97 13.82; Si49 3.32 3.10 17.91; Si56 0.41 2.06 14.98; Cl73 3.58 2.14 19.74; Cl81 4.05 5.02 18.33; H82 4.20 4.02 15.42; Cl83 1.50 5.20 15.48"}, "notes_on_the_results": {"doubts": ["The layer is crowded, with a Cl of the reacting atom 3.10 Å from another atom's, and the energies include that strain or its relief."]}, "run_times": ["search for the lowest product with the learned potential PET-MAD and D3(BJ), 3 runs (82 to 84 atoms): 133 to 244 s each on 16 vCPUs (AMD EPYC, Intel Xeon).", "r²SCAN+rVV10 relaxation in our DFT code, with the learned potential PET-MAD choosing the steps, 9 runs (80 to 84 atoms): 23 to 65 s each on 16 vCPUs (AMD EPYC).", "r²SCAN+rVV10 single point in our DFT code, with a search for lower electronic states, 12 runs (80 to 84 atoms): 41 to 139 s each on 16 vCPUs (AMD EPYC, Intel Xeon).", "r²SCAN+rVV10 relaxation of a molecule in our DFT code, with the learned potential PET-MAD choosing the steps, 2 runs (2 to 3 atoms): 11 to 16 s each on 8 vCPUs (AMD EPYC).", "r²SCAN+rVV10 single point of a molecule in our DFT code, with a search for lower electronic states, 2 runs (2 to 3 atoms): 14 to 19 s each on 8 vCPUs (AMD EPYC).", "relaxations with the learned potential PET-MAD and D3(BJ) (84 atoms): 159 s on 8 vCPUs (AMD EPYC).", "search for the step's paths with the learned potential PET-MAD and D3(BJ) (84 atoms): 1,102 s on 16 vCPUs (Intel Xeon).", "starts for a second search with the learned potential PET-MAD and D3(BJ) (84 atoms): 153 s on 8 vCPUs (Intel Xeon).", "searches for saddles and their ends with a learned potential, and not DFT (84 atoms): 27 s on one shared H100.", "single points on a second search's paths with the learned potential PET-MAD and D3(BJ) (84 atoms): 27 s on 4 vCPUs (Intel Xeon).", "r²SCAN+rVV10 search for saddles and their ends in our DFT code, with the learned potential PET-MAD choosing the steps (84 atoms): 702 s on 16 vCPUs (Intel Xeon).", "first guesses at the step's saddles with the learned potential PET-MAD and D3(BJ) (84 atoms): 178 s on 16 vCPUs (AMD EPYC).", "relaxations with a learned potential, and not DFT (81 atoms): 8 s on one shared H100.", "checks of the proposed structures with the learned potential PET-MAD and D3(BJ) (84 atoms): 17 s on 8 vCPUs (AMD EPYC).", "rev-vdW-DF2 single point of a molecule in our DFT code, with a search for lower electronic states (3 atoms): 22 s on 8 vCPUs (AMD EPYC).", "RPBE single point of a molecule in our DFT code, with a search for lower electronic states (3 atoms): 13 s on 8 vCPUs (AMD EPYC).", "HSE06-D3(BJ) single point of a molecule in our DFT code, with a search for lower electronic states (3 atoms): 23 s on 8 vCPUs (AMD EPYC).", "ωB97M-V single point of a molecule in our DFT code, with a search for lower electronic states (3 atoms): 42 s on 8 vCPUs (AMD EPYC).", "rev-vdW-DF2 single point in our DFT code, with a search for lower electronic states (84 atoms): 36 s on 16 vCPUs (AMD EPYC).", "RPBE single point in our DFT code, with a search for lower electronic states (84 atoms): 26 s on 16 vCPUs (AMD EPYC).", "HSE06-D3(BJ) single point in our DFT code, with a search for lower electronic states (84 atoms): 16 s on one H200.", "ωB97M-V single point in our DFT code, with a search for lower electronic states (84 atoms): 34 s on one H200.", "rev-vdW-DF2 single points on 3 structures in our DFT code, with a search for lower electronic states (84 atoms): 259 s on 16 vCPUs (Intel Xeon).", "RPBE single points on 3 structures in our DFT code, with a search for lower electronic states (84 atoms): 116 s on 16 vCPUs (AMD EPYC).", "HSE06-D3(BJ) single points on 3 structures in our DFT code, with a search for lower electronic states (84 atoms): 37 s on one H200.", "ωB97M-V single points on 3 structures in our DFT code, with a search for lower electronic states (84 atoms): 107 s on one H100.", "r²SCAN+rVV10 force constants by finite differences in our DFT code, 4 runs (81 to 84 atoms): 268 to 688 s each on 16 vCPUs (AMD EPYC, Intel Xeon).", "r²SCAN+rVV10 force constants by finite differences in our DFT code (3 atoms): 49 s on 8 vCPUs (AMD EPYC).", "single points of a molecule or a capped cluster in HSE06-D3(BJ), ωB97M-V, r²SCAN+rVV10, in a triple-zeta basis, in our DFT code, 5 runs (3 to 24 atoms): 6 to 47 s each on 8 vCPUs (AMD EPYC).", "CCSD(T) of a molecule or a capped cluster in a triple-zeta basis, with MP2 in a quadruple-zeta one, in our DFT code, 3 runs (24 atoms): 137 to 190 s each on 32 vCPUs (AMD EPYC).", "CCSD(T) of a molecule or a capped cluster in a triple-zeta basis, with MP2 in a quadruple-zeta one, in our DFT code (21 atoms): 135 s on 16 vCPUs (AMD EPYC).", "CCSD(T) of a molecule or a capped cluster in a triple-zeta basis, with MP2 in a quadruple-zeta one, in our DFT code (3 atoms): 9 s on 8 vCPUs (AMD EPYC)."]}